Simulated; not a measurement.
{"formula": "InPuCl4", "space_group": "C2/c", "property": "magnetic ground state among collinear orders", "method": {"name": "r²SCAN+U (U = 1 eV on Pu)", "program": "dft", "known_error": "Our tests don't give its error for the magnetic order of a compound of Np or Pu, and it can choose the wrong order, or give one to a crystal that really has none."}, "notes": ["The moments are spins alone, and a site's is that within a sphere whose radius is about 0.4 of its atom's shortest bond.", "The values with spin–orbit coupling rest on a further run, with no atom moved and the spins started along c. All the others leave it out. A small change in an actinide's spin doesn't show that the coupling matters little.", "The moments on plutonium are the spins alone, without the orbital moment, which opposes the spin and is usually as large or larger. The real moments on plutonium, and their order, may be quite different, or they may vanish. With five 5f electrons plutonium's real moment is about 1 μB at most, and with six it is zero, so a larger spin here doesn't mean a larger real moment.", "With spin–orbit coupling a gap in r²SCAN+U is usually too narrow, so it needn't be nearer the real one than the gap without."], "caution": "Some of these results are doubtful; see the notes after them.", "structure": {"cell": {"a": 16.493, "b": 6.735, "c": 7.302, "beta": 107.74}, "sites": [["In", "4e", 0, 0.2436, 0.25], ["Pu", "4c", 0.25, 0.25, 0], ["Cl", "8f", 0.0969, 0.0913, 0.9699], ["Cl", "8f", 0.1876, 0.4188, 0.6418]], "relaxed_in": "r²SCAN+U (U = 1 eV on Pu)", "starting_structure": "a calculated one from the Alexandria database"}, "values": {"magnetic_order": "ferromagnetic", "kind_of_order_is_decided_in_this_method": false, "net_moment_μB_per_formula_unit": 5.0, "magnetisation_T": 0.3, "site_moments_μB": {"Pu": 4.7}, "with_spin_orbit": {"sizes_of_spin_moments_μB": {"Pu": 4.54}, "net_spin_moment_μB_per_formula_unit": 4.85}, "without_it_on_the_same_k_points": {"sizes_of_spin_moments_μB": {"Pu": 4.71}, "net_spin_moment_μB_per_formula_unit": 5.0}, "list_of_orders": [{"order": "spins opposed in none of the Pu–Pu pairs at 4.97 Å, none at 6.73 Å and all at 7.94 Å", "energy_meV_per_magnetic_atom": -0.5}, {"order": "parallel spins", "energy_meV_per_magnetic_atom": 0}, {"order": "spins opposed in half of the Pu–Pu pairs at 4.97 Å, all at 6.73 Å and all at 7.94 Å", "energy_meV_per_magnetic_atom": 0.6}, {"order": "spins opposed in half of the Pu–Pu pairs at 4.97 Å, all at 6.73 Å and half at 7.94 Å", "energy_meV_per_magnetic_atom": 0.6}, {"order": "spins opposed in all of the Pu–Pu pairs at 4.97 Å, none at 6.73 Å and none at 7.94 Å", "energy_meV_per_magnetic_atom": 2.7}]}, "ground_state": {"method": "r²SCAN+U", "program": "dft", "energy_above_hull_meV_per_atom": 39}, "notes_on_the_results": {"notes": ["By their coarse meshes of k-points, the list's energies can be several meV off.", "The magnetic order is undecided, since the lowest states are too close to rank with confidence. One of them has opposed spins and no net moment, and the values are for another.", "This is the lowest state found from nine collinear starts. The list's distances and energies, per Pu, are from rougher runs with fewer k-points, on the structure relaxed from parallel spins. With the full k-points, and relaxed only where that promised a gain, the best other state lies within 0.1 meV per Pu of it. The gap depends on the order: in r²SCAN+U and on the same k-points, another state, with opposed spins and no net moment, has a gap that is 0.08 eV wider. In the rougher runs, an opposed order at +0.6 meV per Pu has a gap in r²SCAN+U that is 0.17 eV wider than parallel spins'. The list leaves out further states, from +0.6 up.", "The electrons with a U may settle in several states, and this is the lowest that a search found in this cell."]}}